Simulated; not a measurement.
{"formula": "LaHf2Fe9", "space_group": "R-3m", "property": "orbital make-up of the electronic states", "method": {"name": "r²SCAN, with Löwdin's projections of the states", "program": "our DFT code", "known_error": "In our tests on 61 crystals, our DFT code and VASP agreed within 0.05 eV on a centre and 1 point on a share nine times in ten, but another choice of orbitals often changes a share by 10 to 60% of itself, and typically moves a centre by 0.1 eV, or by 0.3 for an early metal's d and 0.7 for a metal's p."}, "notes": ["Our DFT code projects the states on free atoms' orbitals, made orthogonal by Löwdin's method, and our own script averages over energy, so counts and shares are approximate.", "A shell's centre is the mean energy of the middle 80% of its filled states, over all its element's atoms, and its marks are the means around their 10% and 90% points. Its count includes its share of the bonds, so a formally empty shell has one too.", "Energies are from the Fermi level, and states are counted down to −12 eV, or −17 for La 5d and Hf 5d. A shell may have gaps between its marks, so its centre is a mean and needn't be a level. Weight in a distant band can pull a mark far out, and the centre too.", "Densities of states are of both spins, and are converged to about 5%, except beside narrow peaks and in dips. Those at the Fermi level are averaged over about 0.1 eV, so beside a steep edge they take in its tail.", "The rest of the states lies in shells that aren't named, such as most elements' outer s, or in no orbital, as between the atoms. Most metals' empty p shells aren't projected on, so their neighbours' counts and shares take in part of that weight.", "The d shell of La is wide enough to take in part of the neighbours' states, so its weight in the filled states and at the Fermi level can be too high.", "The f shell of La is empty in the free atom, so its count is mixed in from other states, and its weight in the filled states and at the Fermi level depends much on the projection.", "These states are calculated without spin–orbit coupling, which would split Hf 5d.", "The remaining notes are on the crystal's structure and ground state.", "r²SCAN puts the magnetic metals Cr, Fe and Co too low in energy beside many of their compounds, so one that has been made can seem unstable, most of all where that element is among its competing phases.", "r²SCAN can give a metal moments that are too large, or that the real one lacks, and can choose the wrong order."], "values": {"filled_shells": {"La 5d": {"electrons_per_atom": 2.8, "centre_eV": -2.55, "lower_mark_eV": -4.8, "upper_mark_eV": -0.7}, "La 4f": {"electrons_per_atom": 0.3, "centre_eV": -1.58, "lower_mark_eV": -3.6, "upper_mark_eV": -0.4}, "Hf 5d": {"electrons_per_atom": 3.1, "centre_eV": -2.32, "lower_mark_eV": -4.5, "upper_mark_eV": -0.7}, "Fe 3d": {"electrons_per_atom": 6.7, "centre_eV": -2.42, "lower_mark_eV": -4.1, "upper_mark_eV": -0.8}}, "states_at_the_fermi_level_per_eV_per_atom": 0.52, "mean_states_per_eV_per_atom_in_ranges_from_the_fermi_level": {"−1.5 to 0 eV": 1.23, "−0.3 to 0 eV": 0.51, "0 to 0.3 eV": 0.54, "0 to 1.5 eV": 0.87}, "shares_at_the_fermi_level_percent": {"Fe 3d": 61, "Hf 5d": 11, "La 5d": 5, "La 4f": 1, "the rest": 22}, "states_at_the_fermi_level_per_eV_per_atom_of_its_element": {"La 5d": 0.31, "La 4f": 0.056, "Hf 5d": 0.34, "Fe 3d": 0.42}}, "structure": {"cell": {"a": 5.048, "c": 24.253}, "sites": [["La", "3a", 0, 0, 0], ["Hf", "6c", 0, 0, 0.1435], ["Fe", "3b", 0, 0, 0.5], ["Fe", "6c", 0, 0, 0.333], ["Fe", "18h", 0.1656, 0.8344, 0.2471]], "relaxed_in": "r²SCAN", "starting_structure": "a guess, made by putting other elements into a known structure and scaling its cell"}, "ground_state": {"method": "r²SCAN", "program": "our DFT code", "energy_above_hull_meV_per_atom": 66, "magnetic_order": "ferrimagnetic"}, "notes_on_the_results": {"notes": ["Within 1.5 eV of the Fermi level the density of states, per eV and atom and averaged over about 0.1 eV, is highest (1.87) at the lower end of that range. Within 1.5 eV of the Fermi level it is lowest (0.50) at −0.05 eV."]}, "run_times": {"this_property": ["Our DFT code, r²SCAN single point with density of states (12 atoms, 8×8×8 k-mesh, 15×15×15 k-mesh for the density of states, spin-polarised): 2.5 min on 16 vCPUs (Intel Xeon)."]}}